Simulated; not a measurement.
{"molecule": "SnCl4(thf)", "what": "The cross section and rate for the ionisation of tetrachloro(tetrahydrofuran)tin by electrons, with its polarisability, in the gas", "formula": "C4H8Cl4OSn", "ligands": {"thf": "tetrahydrofuran"}, "about": "Each species is calculated as one molecule in vacuum, in its lowest form found. Molecules are chosen to fill series, and some have never been made.", "series": ["The ions of MCl4(thf), in the gas", "The ions of SnCl4L (L neutral), in the gas"], "method": {"structure": "The lowest form found of the neutral, a singlet, from starts that the learned potential OrbMol-v2 proposed. It was relaxed in ωB97X-D3(BJ), in PySCF.", "cross_section": "The binary-encounter-Bethe (BEB) model of Kim and Rudd (Phys. Rev. A 50, 3954), a formula with no fitted constant, on the binding and kinetic energies of Hartree–Fock orbitals from PySCF 2.15.1. Those are in def2-TZVP. The level with the largest share (94%) of the orbital that ωB97X-D3(BJ)'s ion lacks is moved to ωB97M-V's vertical ionisation energy, as is any that lies above that, and the others keep Hartree–Fock's energies, which are often too deep. The rates depend strongly on those levels, so they're rougher than the peak. It's the total over all the ions that a collision gives, but leaves out excitation followed by autoionisation. Orbitals of like energies are listed together. Atoms beyond Ne have that basis uncontracted, and SBKJC core potentials, after Huo and Kim (Chem. Phys. Lett. 319, 576). Ionisation from those cores is left out.", "on_G₀W₀'s_levels": "The same sum, on ωB97X-D3(BJ)'s orbitals in that basis, with their binding energies from PySCF's G₀W₀ (density-fitted, by analytic continuation), and with no level moved. Each estimates a band of the photoelectron spectrum, without spin–orbit coupling, though beyond about 20 eV a real band often breaks up into satellites. Levels that DFT puts deeper than 40 eV only keep DFT's energies, and are marked so. A level's make-up is Löwdin's, in the free atoms' orbitals.", "dipole_and_polarisability": "ωB97M-V without its VV10 term, in PySCF, with all electrons in x2c-TZVPPall and diffuse functions. The polarisability is the electronic part alone, from the dipole in small static fields."}, "checks_against_measurements": ["On 13 measured peak cross sections of main-group molecules (etchants, CO2 and halides of Si, Ga, Ge and Sn), BEB on Hartree–Fock's levels is off by a mean of 1.54 Å² (20.6%), and it misses the limits that were set beforehand (20% in values, 50% in their differences, and 85% of those with the right sign). Its mean signed error is -9.8%, and its largest is 3.71 Å². Its differences between related molecules are 38% off, and 10 of the 11 that are clearly not zero have the right sign. On those 13, BEB on G₀W₀'s levels is off by 22.7%, and misses the limits too. On 7 more (alcohols, oxides of nitrogen and C2H2), which are too few to judge, the two are off by 12.5% and 20.6%, or 16.1% and 19.5% with a rough value for SiMe4.", "The rates, and the cross sections away from the peak, aren't checked.", "On 240 measured photoelectron bands up to 20 eV, of 50 small closed-shell molecules with no metal (matched in order), G₀W₀ is off by a mean of 0.24 eV (1.6%) and at most 1.0 eV, which passes the limit of 3% that was set beforehand. On 58 measured first bands of closed shells, many with heavy atoms, G₀W₀ is off by a mean of 0.15 eV (1.3%) and at most 0.5 eV, which passes the limit of 3% that was set beforehand. Radicals' aren't checked.", "On 16 measured polarisabilities (of hydrides, halides, three metallocenes and OsO4), ωB97M-V is off by a mean of 0.31 Å³ (3.6%), which passes the limit of 6% that was set beforehand, as do its trends. It had no case like this one, so this counts as unchecked."], "vertical_ionisation_energy_eV": {"ωB97M-V": 10.91, "PBE0-D3(BJ)": 10.24, "r²SCAN-D4": 9.81, "B2GP-PLYP-D3(BJ)": 10.88}, "Hartree–Fock_orbitals_[binding_eV,kinetic_eV,electrons]": [[11.9, 24.2, 4, "moved to the ionisation energy"], [12.3, 25.2, 2], [12.7, 39.1, 2], [12.8, 23.8, 4], [13.0, 26.2, 6], [13.5, 32.1, 2], [13.8, 29.6, 2], [14.1, 35.1, 2], [14.5, 29.4, 2], [14.7, 21.5, 2], [14.8, 24.8, 2], [15.4, 37.7, 2], [16.4, 37.7, 2], [17.1, 26.9, 2], [17.4, 38.2, 2], [18.0, 23.6, 2], [19.7, 32.9, 2], [20.2, 32.5, 2], [23.1, 39.1, 4], [28.1, 39.5, 2], [28.7, 14.8, 2], [29.5, 14.7, 4], [29.9, 35.4, 2], [30.2, 17.5, 2], [38.9, 66.2, 2], [307.1, 436.0, 8], [561.2, 794.4, 2]], "BEB_cross_section_Å²": {"12 eV": 0.272, "15 eV": 2.54, "20 eV": 8.39, "30 eV": 16.9, "50 eV": 24.2, "70 eV": 25.8, "100 eV": 25.1, "200 eV": 19.8, "500 eV": 11.5, "1000 eV": 6.97}, "its_peak": {"eV": 74, "Å²": 25.8}, "BEB_rate_coefficient_for_Maxwellian_electrons_m³_per_s": {"kT = 2 eV": {"value": 3.5e-16, "with_the_methods'_highest_and_lowest_ionisation_energies": [3.5e-16, 5.1e-16]}, "kT = 3 eV": {"value": 3.7e-15, "with_the_methods'_highest_and_lowest_ionisation_energies": [3.7e-15, 4.5e-15]}, "kT = 5 eV": {"value": 2.9e-14, "with_the_methods'_highest_and_lowest_ionisation_energies": [2.9e-14, 3.2e-14]}, "kT = 10 eV": {"value": 1.7e-13, "with_the_methods'_highest_and_lowest_ionisation_energies": [1.7e-13, 1.8e-13]}}, "on_G₀W₀'s_levels": {"G₀W₀_levels_[binding_eV,kinetic_eV,electrons,make-up]": [[11.2, 25.0, 4, "98% Cl 3p"], [11.3, 50.3, 2, "50% O 2p"], [11.6, 26.3, 2, "93% Cl 3p"], [12.0, 23.9, 8, "96% Cl 3p"], [12.1, 25.5, 2, "89% Cl 3p"], [12.5, 34.3, 2, "63% Cl 3p"], [13.1, 29.8, 2, "48% C 2p, 41% H 1s"], [13.2, 35.9, 2, "71% C 2p"], [13.6, 33.2, 2, "63% C 2p, 20% H 1s"], [13.8, 22.0, 4, "72% Cl 3p"], [14.2, 36.0, 2, "30% C 2p, 24% Cl 3p"], [15.2, 36.2, 2, "45% C 2p, 25% H 1s"], [16.0, 27.4, 2, "64% C 2p, 30% H 1s"], [16.0, 42.6, 2, "38% C 2p, 32% O 2p"], [16.7, 21.6, 2, "38% Cl 3p, 20% Sn 5s"], [18.2, 30.5, 4, "43% C 2p, 23% O 2p"], [20.7, 38.7, 2, "31% C 2p, 28% C 2s"], [20.8, 41.7, 2, "33% C 2s, 27% H 1s"], [24.2, 15.0, 2, "90% Cl 3s"], [24.7, 40.8, 2, "51% C 2s, 20% H 1s"], [24.9, 15.1, 4, "86% Cl 3s"], [25.6, 14.5, 2, "73% Cl 3s"], [25.9, 39.4, 2, "48% C 2s"], [33.0, 65.8, 2, "58% O 2s"], [281.1, 435.5, 8, "99% C 1s", "DFT's"], [524.8, 793.8, 2, "100% O 1s", "DFT's"]], "BEB_cross_section_Å²": {"12 eV": 0.302, "15 eV": 3.75, "20 eV": 10.5, "30 eV": 20.2, "50 eV": 27.8, "70 eV": 29.2, "100 eV": 28.2, "200 eV": 22.0, "500 eV": 12.7, "1000 eV": 7.64}, "its_peak": {"eV": 71, "Å²": 29.2}, "BEB_rate_coefficient_for_Maxwellian_electrons_m³_per_s": {"kT = 2 eV": 4.9e-16, "kT = 3 eV": 4.9e-15, "kT = 5 eV": 3.6e-14, "kT = 10 eV": 2e-13}, "agreement": "Its first level, at 11.15 eV, is 2% above ωB97M-V's vertical ionisation energy without its spin–orbit shift. Its peak is 13% above that on Hartree–Fock's levels, and its rate at kT = 3 eV is 33% above theirs."}, "in_ωB97M-V": {"dipole_moment_D": 6.52, "mean_polarisability_Å³": 21.2}, "atoms_in_ωB97X-D3(BJ)_Å": "Sn 0.000 0.000 0.000; Cl 1.120 0.269 -2.003; Cl -0.925 1.860 0.983; Cl -1.943 -0.932 -0.853; Cl 0.642 -1.741 1.355; C 4.312 1.211 0.804; C 3.697 2.314 -0.059; C 2.258 2.341 0.432; O 1.964 0.967 0.818; C 3.191 0.184 0.863; H 4.541 1.590 1.813; H 5.234 0.787 0.381; H 4.191 3.289 0.056; H 3.726 2.032 -1.123; H 2.122 2.969 1.326; H 1.535 2.650 -0.334; H 3.170 -0.415 1.781; H 3.202 -0.488 -0.010", "run_times": ["ωB97X-D3(BJ) relaxations of a neutral species, with its vibrations, and its single points in four functionals and with spin–orbit coupling, and its ions at that structure, its Hartree–Fock orbitals and its dipole in small fields, in PySCF (18 atoms): 1,151 s on 16 vCPUs (AMD EPYC).", "ωB97X-D3(BJ) single points of a neutral and its cation, with the neutral's Hartree–Fock orbitals and G0W0 levels, in PySCF (18 atoms): 318 s on 16 vCPUs (AMD EPYC)."]}